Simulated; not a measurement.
{"material": "antimonene on SnS", "family": "stacked monolayers of unlike semiconductors", "design": {"first": "SnS", "second": "antimonene"}, "what": "The band offsets of one monolayer on another. The barrier for an electron is the second sheet's conduction edge less the first's, and for a hole the first's valence edge less the second's. Where a sheet's two faces are of different elements, the one named last faces the other sheet. A polar sheet's free structure may be given either way up. No sheet's stability was tested. Structures are Cartesian, in Å.", "method": "Each free sheet is relaxed in r²SCAN+rVV10 within its structure type, after a rough relaxation in PBEsol. Its band edges against the vacuum are HSE06's, with r²SCAN's shift by spin–orbit coupling. A slightly strained common cell, relaxed in r²SCAN+rVV10, adds the dipole that joining makes. It stands for a twisted or incommensurate stack, on which the spacing and binding depend. The sheets' mixing of states and screening of each other are left out, as are excitons, and an alloy is one ordered cell. All is in VASP, without spin polarisation.", "check_against_measurements": {"summary": "No barrier for electrons was scored against a measurement in this family. Five between dichalcogenides of Mo, W or Pt were missed by 0.07 eV on average (Baranowski 2017, Li 2021, Catanzaro 2023, Zhao 2024, Zhang 2025). The one that was found for another sheet, from MoS₂ into BN, is converted from two measurements for holes that disagree (Xing 2020, Huberich 2026), and the calculation is 1.3 eV under their mean. The barrier for holes failed its check, mostly through doubtful measurements that it missed by up to 2.8 eV, as from WSe₂ into SnS₂ (Zribi 2019). It was 0.4 to 0.5 eV too small into BN from three dichalcogenides (Ulstrup 2019, Sushko 2020, Magorrian 2022), and 0.4 too large from MoSe₂ into PbI₂ (Xiao 2020). From WS₂ into GaS it is 0.97 eV, against 0.58 for stoichiometric GaS and 0.92 for a sulphur-poor film (Lu 2021). The least change below is a guess from those misses. No binding energy was checked.", "properties": {"barrier for electrons": {"bar": "unchecked", "least_change_taken_as_resolved": "0.6 eV"}}, "failed": {"barrier for holes": "an error in a change of 1.12 eV, against a bar of 0.35 and 1.07 for predicting no change, mostly through three doubtful measurements among nine"}}, "caution": "Some of these results are doubtful; see the notes after them.", "first": {"name": "SnS", "formula": "SnS", "structure_type": "puckered, like black phosphorus", "edges_against_the_facing_vacuum_eV": {"r2SCAN": {"valence": -4.925, "conduction": -3.03}, "HSE06": {"valence": -5.128, "conduction": -2.912}, "HSE06_with_spin_orbit_shift": {"valence": -5.123, "conduction": -2.997}}, "edges_in_this_cell's_zone": ["0.56 Å⁻¹ from Γ", "0.66 Å⁻¹ from Γ"], "gap_eV": 2.126, "least_direct_gap_eV": 2.324, "vacuum_rise_from_far_to_facing_side_eV": -0.0, "before_relaxing": {"symbols": ["Sn", "S", "Sn", "S"], "cell": [[4.026, 0.0, 0.0], [0.0, 4.4408, 0.0], [0.0, 0.0, 16.5864]], "positions": [[0.0, 0.177632, 9.5864], [2.013, 2.042768, 9.5864], [2.013, 2.398032, 7.0], [0.0, -0.177632, 7.0]]}, "relaxed": {"symbols": ["Sn", "S", "Sn", "S"], "cell": [[3.966142, 0.0, 0.0], [0.0, 4.347258, 0.0], [0.0, 0.0, 16.953471]], "positions": [[0.0, 0.215361, 9.953471], [1.983071, 1.958268, 9.53263], [1.983071, 2.38899, 7.0], [0.0, 4.131897, 7.420841]]}}, "second": {"name": "antimonene", "formula": "Sb", "structure_type": "a buckled honeycomb", "edges_against_the_facing_vacuum_eV": {"r2SCAN": {"valence": -5.048, "conduction": -3.543}, "HSE06": {"valence": -5.178, "conduction": -3.441}, "HSE06_with_spin_orbit_shift": {"valence": -4.907, "conduction": -3.442}}, "edges_in_this_cell's_zone": ["Γ", "0.59 Å⁻¹ from Γ"], "gap_eV": 1.466, "least_direct_gap_eV": 1.919, "vacuum_rise_from_far_to_facing_side_eV": -0.0, "before_relaxing": {"symbols": ["Sb", "Sb"], "cell": [[4.292, 0.0, 0.0], [-2.146, 3.716981, 0.0], [0.0, 0.0, 15.506512]], "positions": [[0.0, 0.0, 7.0], [0.0, 2.477987, 8.506512]]}, "relaxed": {"symbols": ["Sb", "Sb"], "cell": [[4.071427, 0.0, 0.0], [-2.035714, 3.525959, 0.0], [0.0, 0.0, 15.631252]], "positions": [[0.0, 0.0, 7.0], [0.0, 2.35064, 8.631252]]}}, "alignment": "type I, with both carriers lowest in antimonene", "barriers_from_first_into_second_eV": {"electron": -0.415, "hole": -0.245}, "stack": {"principal_strains": [[0.0051, -0.0055], [0.0056, -0.0051]], "spacing_A": 3.395, "rigid_binding_meV_per_A2": 18.38, "rise_of_second_sheet_by_the_dipole_eV": 0.029, "before_relaxing": {"symbols": ["Sn", "S", "Sn", "S", "Sn", "S", "Sn", "S", "Sn", "S", "Sn", "S", "Sn", "S", "Sn", "S", "Sn", "S", "Sn", "S", "Sn", "S", "Sn", "S", "Sn", "S", "Sn", "S", "Sn", "S", "Sn", "S", "Sn", "S", "Sn", "S", "Sn", "S", "Sn", "S", "Sn", "S", "Sn", "S", "Sn", "S", "Sn", "S", "Sn", "S", "Sn", "S", "Sn", "S", "Sn", "S", "Sn", "S", "Sn", "S", "Sb", "Sb", "Sb", "Sb", "Sb", "Sb", "Sb", "Sb", "Sb", "Sb", "Sb", "Sb", "Sb", "Sb", "Sb", "Sb", "Sb", "Sb", "Sb", "Sb", "Sb", "Sb", "Sb", "Sb", "Sb", "Sb", "Sb", "Sb", "Sb", "Sb", "Sb", "Sb", "Sb", "Sb", "Sb", "Sb"], "cell": [[14.708193, 0.0, 0.0], [2.085016, 17.577253, 0.0], [0.0, 0.0, 22.985723]], "positions": [[13.698637, 15.059466, 9.953471], [13.100996, 12.478231, 9.53263], [13.351134, 12.129923, 7.0], [15.973134, 11.892322, 7.420841], [7.954361, 16.231282, 9.953471], [7.35672, 13.650048, 9.53263], [7.606858, 13.30174, 7.0], [10.228858, 13.064139, 7.420841], [10.478996, 12.715832, 9.953471], [9.881355, 10.134597, 9.53263], [10.131494, 9.78629, 7.0], [12.753493, 9.548689, 7.420841], [13.003632, 9.200381, 9.953471], [12.405991, 6.619146, 9.53263], [12.656129, 6.270839, 7.0], [15.278129, 6.033238, 7.420841], [4.73472, 13.887649, 9.953471], [4.137079, 11.306414, 9.53263], [4.387218, 10.958107, 7.0], [7.009217, 10.720505, 7.420841], [7.259356, 10.372198, 9.953471], [6.661715, 7.790963, 9.53263], [6.911853, 7.442656, 7.0], [9.533853, 7.205055, 7.420841], [9.783991, 6.856748, 9.953471], [9.18635, 4.275513, 9.53263], [9.436488, 3.927205, 7.0], [12.058488, 3.689604, 7.420841], [12.308626, 3.341297, 9.953471], [11.710986, 0.760062, 9.53263], [11.961124, 0.411755, 7.0], [14.583124, 0.174154, 7.420841], [1.51508, 11.544015, 9.953471], [15.625631, 8.96278, 9.53263], [1.167577, 8.614473, 7.0], [3.789577, 8.376872, 7.420841], [4.039715, 8.028564, 9.953471], [3.442074, 5.44733, 9.53263], [3.692212, 5.099022, 7.0], [6.314212, 4.861421, 7.420841], [6.56435, 4.513114, 9.953471], [5.966709, 1.931879, 9.53263], [6.216848, 1.583572, 7.0], [8.838847, 1.345971, 7.420841], [9.088986, 0.997663, 9.953471], [10.57636, 15.993681, 9.53263], [10.826499, 15.645374, 7.0], [13.448498, 15.407773, 7.420841], [0.820074, 5.684931, 9.953471], [14.930626, 3.103696, 9.53263], [0.472572, 2.755388, 7.0], [3.094571, 2.517787, 7.420841], [3.34471, 2.16948, 9.953471], [4.832084, 17.165498, 9.53263], [5.082223, 16.817191, 7.0], [7.704222, 16.57959, 7.420841], [2.210085, 17.403099, 9.953471], [16.320637, 14.821864, 9.53263], [1.862582, 14.473557, 7.0], [4.484582, 14.235956, 7.420841], [14.30434, 14.817711, 15.985723], [13.761686, 12.539177, 14.354471], [15.475247, 10.911655, 15.985723], [14.932593, 8.633121, 14.354471], [10.334565, 15.794225, 15.985723], [9.791911, 13.515691, 14.354471], [11.505472, 11.888169, 15.985723], [10.962818, 9.609635, 14.354471], [12.676379, 7.982112, 15.985723], [12.133725, 5.703579, 14.354471], [13.847286, 4.076056, 15.985723], [13.304632, 1.797523, 14.354471], [6.36479, 16.770739, 15.985723], [5.822136, 14.492206, 14.354471], [7.535697, 12.864683, 15.985723], [6.993043, 10.586149, 14.354471], [8.706604, 8.958626, 15.985723], [8.16395, 6.680093, 14.354471], [9.877511, 5.05257, 15.985723], [9.334857, 2.774037, 14.354471], [11.048418, 1.146514, 15.985723], [12.590779, 16.445234, 14.354471], [3.565922, 13.841197, 15.985723], [3.023268, 11.562663, 14.354471], [4.736829, 9.935141, 15.985723], [4.194175, 7.656607, 14.354471], [5.907736, 6.029084, 15.985723], [5.365082, 3.750551, 14.354471], [7.078643, 2.123028, 15.985723], [8.621004, 17.421748, 14.354471], [1.937961, 7.005598, 15.985723], [1.395307, 4.727065, 14.354471], [3.108868, 3.099542, 15.985723], [2.566214, 0.821009, 14.354471], [0.31, 0.17, 15.985723], [16.560554, 15.46872, 14.354471]]}, "relaxed": {"symbols": ["Sn", "S", "Sn", "S", "Sn", "S", "Sn", "S", "Sn", "S", "Sn", "S", "Sn", "S", "Sn", "S", "Sn", "S", "Sn", "S", "Sn", "S", "Sn", "S", "Sn", "S", "Sn", "S", "Sn", "S", "Sn", "S", "Sn", "S", "Sn", "S", "Sn", "S", "Sn", "S", "Sn", "S", "Sn", "S", "Sn", "S", "Sn", "S", "Sn", "S", "Sn", "S", "Sn", "S", "Sn", "S", "Sn", "S", "Sn", "S", "Sb", "Sb", "Sb", "Sb", "Sb", "Sb", "Sb", "Sb", "Sb", "Sb", "Sb", "Sb", "Sb", "Sb", "Sb", "Sb", "Sb", "Sb", "Sb", "Sb", "Sb", "Sb", "Sb", "Sb", "Sb", "Sb", "Sb", "Sb", "Sb", "Sb", "Sb", "Sb", "Sb", "Sb", "Sb", "Sb"], "cell": [[14.708193, 0.0, 0.0], [2.085016, 17.577253, 0.0], [0.0, 0.0, 22.105501]], "positions": [[13.713185, 15.029107, 9.977052], [13.133926, 12.451235, 9.540844], [13.357237, 12.118673, 7.0], [15.99029, 11.897146, 7.415192], [7.914852, 16.203396, 9.965191], [7.360524, 13.603449, 9.61213], [7.579446, 13.313683, 7.041912], [10.232367, 13.058641, 7.363745], [10.487302, 12.702376, 9.902425], [9.907581, 10.108464, 9.564355], [10.136551, 9.779408, 7.02062], [12.772325, 9.548168, 7.431552], [13.009697, 9.210395, 9.983619], [12.440135, 6.630629, 9.573159], [12.652282, 6.270456, 7.024824], [15.28934, 6.032593, 7.409311], [4.695901, 13.885608, 9.949786], [4.148937, 11.292792, 9.570663], [4.359994, 10.972228, 7.007142], [7.017906, 10.704858, 7.30045], [7.239712, 10.399024, 9.860379], [6.672365, 7.771067, 9.618692], [6.899963, 7.440445, 7.066192], [9.54548, 7.197203, 7.426442], [9.801121, 6.874267, 9.975392], [9.213329, 4.277609, 9.624753], [9.431612, 3.934257, 7.071432], [12.070073, 3.694937, 7.460333], [12.293688, 3.336841, 10.017571], [11.717978, 0.747737, 9.641954], [11.945457, 0.425156, 7.083212], [14.585375, 0.183796, 7.463274], [1.49653, 11.54757, 9.966885], [15.646433, 8.965232, 9.561042], [1.148535, 8.616332, 7.00596], [3.800044, 8.372986, 7.329781], [4.006054, 8.077971, 9.901976], [3.443727, 5.458437, 9.643808], [3.672376, 5.114659, 7.084093], [6.317826, 4.844434, 7.430937], [6.563955, 4.541771, 9.984808], [5.981367, 1.922712, 9.648004], [6.2015, 1.598108, 7.085989], [8.845269, 1.35098, 7.45251], [9.063561, 0.973515, 10.001822], [10.577054, 15.956975, 9.635155], [10.80764, 15.656541, 7.070852], [13.448476, 15.414299, 7.445688], [0.789313, 5.716089, 9.98163], [14.938985, 3.113089, 9.643946], [0.45593, 2.772351, 7.084309], [3.095987, 2.524617, 7.447218], [3.336294, 2.19272, 9.99923], [4.848206, 17.165529, 9.609105], [5.065266, 16.841026, 7.05136], [7.71006, 16.576292, 7.415689], [2.211195, 17.397599, 10.004531], [16.344147, 14.809472, 9.560005], [1.850719, 14.478138, 7.013185], [4.494427, 14.248644, 7.399872], [14.293009, 14.830523, 14.94133], [13.759557, 12.546209, 13.300194], [15.468414, 10.918407, 14.941689], [14.939833, 8.624668, 13.310277], [10.346567, 15.835368, 15.045468], [9.745738, 13.556036, 13.420344], [11.50829, 11.890706, 14.950992], [10.935323, 9.604961, 13.319938], [12.676311, 8.001709, 14.947806], [12.129844, 5.724764, 13.301345], [13.834506, 4.078986, 14.930164], [13.309665, 1.780927, 13.310557], [6.385762, 16.791644, 14.997068], [5.875769, 14.47912, 13.393372], [7.531221, 12.881856, 15.105501], [6.986922, 10.593486, 13.475998], [8.723583, 8.919849, 15.01645], [8.121887, 6.659274, 13.365392], [9.896068, 5.087179, 14.976664], [9.343023, 2.811962, 13.334545], [11.051856, 1.178244, 14.962299], [12.55871, 16.468699, 13.34029], [3.568042, 13.849108, 14.9638], [3.058181, 11.536081, 13.354209], [4.706435, 9.916389, 15.061794], [4.235301, 7.610764, 13.436198], [5.918514, 5.966062, 15.067935], [5.332965, 3.725398, 13.392945], [7.107828, 2.15968, 15.00409], [8.658722, 17.445398, 13.381006], [1.90949, 6.983359, 14.973359], [1.436219, 4.675157, 13.35439], [3.094911, 3.053624, 15.048132], [2.558295, 0.806096, 13.370209], [0.286649, 0.16161, 14.985951], [1.85785, 15.472013, 13.32317]]}}, "notes_on_the_results": {"warnings": ["One barrier is too near zero for this method to settle the type of alignment."]}, "run_times": ["r²SCAN+rVV10 relaxation of a free sheet in VASP, on 8×8 k-points, 2 runs (2 to 4 atoms): 122 to 1,563 s each on 16 vCPUs (AMD EPYC).", "r²SCAN and HSE06 bands of a free sheet in VASP, on 12×12 k-points, 2 runs (2 to 4 atoms): 105 to 526 s each on 16 vCPUs (AMD EPYC).", "r²SCAN bands of a free sheet with spin–orbit coupling in VASP, on 36×36 k-points (4 atoms): 2,094 s on 16 vCPUs (AMD EPYC).", "r²SCAN bands of a free sheet with spin–orbit coupling in VASP, on 24×24 k-points (2 atoms): 168 s on 16 vCPUs (AMD EPYC).", "r²SCAN+rVV10 search for the stack's spacing in VASP, on 2×2 k-points (96 atoms): 14,786 s on 60 vCPUs (AMD EPYC).", "r²SCAN+rVV10 relaxation of the stack in VASP, on 2×2 k-points, 3 runs (96 atoms): 4,404 to 7,269 s each on 60 vCPUs (AMD EPYC, Intel Xeon).", "r²SCAN+rVV10 energy and dipole of the stack in VASP, on 2×2 k-points (96 atoms): 2,319 s on 60 vCPUs (Intel Xeon).", "r²SCAN+rVV10 energy and dipole of the stack's lower sheet in VASP, on 2×2 k-points (60 atoms): 2,408 s on 60 vCPUs (AMD EPYC).", "r²SCAN+rVV10 energy and dipole of the stack's upper sheet in VASP, on 2×2 k-points (36 atoms): 742 s on 60 vCPUs (Intel Xeon)."]}